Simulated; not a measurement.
{"formula": "Ge7Si9", "space_group": "P1", "property": "relaxed structure and formation energy", "method": {"name": "r²SCAN", "program": "dft", "known_error": "On alloys and other crystals with few anions or none in our tests, it missed measured formation enthalpies by 0.05 eV per atom and volumes by 1.5% on average. Its competing phases and elements may have used any of our builds. Put on one zero, their energies agreed within 0.13 meV per atom in nine of ten, but about one magnetic run in fifty ended in another state."}, "notes": ["A learned potential took the relaxation's first steps, and DFT finished it. No distortion of lower symmetry was looked for, except any that an order of spins or orbitals brings, so the crystal may be unstable against one.", "The hull is built from a list of measured and predicted phases of these elements, in the same method. Most of those were relaxed by a learned potential and then loosely by DFT, which in a few left the potential's cell as it was.", "A label such as Ge1 counts that element's sites, in the structure's order.", "The formation energy is relative to diamond Ge and diamond Si.", "Our list of phases has no other structure of this formula, so none was compared."], "structure": {"cell": {"a": 5.534, "b": 7.826, "c": 15.661, "alpha": 90, "beta": 90.01, "gamma": 90.01}, "sites": [["Ge", "1a", 0, 0, 0], ["Ge", "1a", -0.0006, 0.0019, 0.4973], ["Ge", "1a", 0.237, 0.494, 0.8713], ["Ge", "1a", 0.2389, 0.4929, 0.3722], ["Ge", "1a", 0.2396, 0.4938, 0.1248], ["Ge", "1a", 0.2414, 0.496, 0.622], ["Ge", "1a", 0.2481, 0.001, 0.8713], ["Ge", "1a", 0.4939, 0.7503, 0.1257], ["Ge", "1a", 0.4915, 0.7506, 0.3711], ["Ge", "1a", 0.4982, 0.7458, 0.87], ["Ge", "1a", 0.7371, 0.2505, 0.9983], ["Ge", "1a", 0.7436, 0.7462, 0.4991], ["Ge", "1a", 0.7485, 0.7449, 0.9983], ["Ge", "1a", 0.9903, 0.9987, 0.7445], ["Si", "1a", 0.2441, 0.0021, 0.3708], ["Si", "1a", 0.2446, 0.0013, 0.1263], ["Si", "1a", 0.2518, 0.9991, 0.622], ["Si", "1a", 0.491, 0.7489, 0.6234], ["Si", "1a", 0.4927, 0.2452, 0.1258], ["Si", "1a", 0.4964, 0.2449, 0.3727], ["Si", "1a", 0.4963, 0.2463, 0.622], ["Si", "1a", 0.497, 0.2494, 0.8699], ["Si", "1a", 0.7398, 0.2489, 0.4976], ["Si", "1a", 0.74, 0.2506, 0.7458], ["Si", "1a", 0.7417, 0.2463, 0.2486], ["Si", "1a", 0.7439, 0.7447, 0.7443], ["Si", "1a", 0.7515, 0.749, 0.2488], ["Si", "1a", 0.984, 0.4956, 0.2483], ["Si", "1a", 0.986, 0.4966, 0.7459], ["Si", "1a", 0.9885, 0.4937, 0.4974], ["Si", "1a", 0.994, 0, 0.2485], ["Si", "1a", 0.9952, 0.4954, 0.9986]], "relaxed_in": "r²SCAN", "before_relaxation": {"source": "a calculated one from the Open Quantum Materials Database", "space_group": "P1", "cell": {"a": 5.576, "b": 7.883, "c": 15.77, "alpha": 90, "beta": 90.01, "gamma": 90.01}, "sites": [["Ge", "1a", 0, 0, 0], ["Ge", "1a", 0.0002, 0.0028, 0.4969], ["Ge", "1a", 0.2375, 0.4933, 0.8709], ["Ge", "1a", 0.2393, 0.4922, 0.3714], ["Ge", "1a", 0.2399, 0.4929, 0.124], ["Ge", "1a", 0.2428, 0.4959, 0.6224], ["Ge", "1a", 0.2484, 0.0021, 0.8711], ["Ge", "1a", 0.4932, 0.7511, 0.1253], ["Ge", "1a", 0.4925, 0.7516, 0.3701], ["Ge", "1a", 0.4982, 0.7461, 0.8692], ["Ge", "1a", 0.7373, 0.2511, 0.9978], ["Ge", "1a", 0.7441, 0.7455, 0.4992], ["Ge", "1a", 0.7484, 0.7442, 0.9976], ["Ge", "1a", 0.9896, 0.9991, 0.7442], ["Si", "1a", 0.244, 0.0032, 0.3697], ["Si", "1a", 0.2447, 0.0024, 0.126], ["Si", "1a", 0.2533, 0.9995, 0.622], ["Si", "1a", 0.4918, 0.7497, 0.6239], ["Si", "1a", 0.4935, 0.2446, 0.1254], ["Si", "1a", 0.4981, 0.2442, 0.3718], ["Si", "1a", 0.4975, 0.2459, 0.6221], ["Si", "1a", 0.4984, 0.2495, 0.8693], ["Si", "1a", 0.739, 0.2496, 0.4974], ["Si", "1a", 0.7399, 0.2513, 0.7456], ["Si", "1a", 0.7426, 0.2462, 0.2478], ["Si", "1a", 0.7449, 0.7441, 0.7441], ["Si", "1a", 0.7538, 0.7491, 0.2477], ["Si", "1a", 0.9838, 0.4952, 0.2474], ["Si", "1a", 0.9855, 0.4963, 0.746], ["Si", "1a", 0.9895, 0.4928, 0.4974], ["Si", "1a", 0.9945, 0.0004, 0.2476], ["Si", "1a", 0.9958, 0.4953, 0.9979]]}}, "values": {"formation_energy_eV_per_atom": 0.008, "energy_above_hull_meV_per_atom": 8, "cohesive_energy_eV_per_atom": 4.31, "band_gap_eV": 0.7, "gap_is_direct": false, "least_direct_gap_eV": 0.76, "density_g_per_cm3": 3.73, "volume_Å3_per_atom": 21.2, "magnetic_order": "none", "dimensions_of_bonding": 3, "is_polar": true, "nearest_neighbours_Å": {"Si–Si": 2.35, "Ge–Si": 2.38}, "neighbours": {"Ge1, Ge7, Ge10 and Ge13": "1 Si at 2.38 to 2.40 Å and 3 Ge at 2.43 to 2.45 Å", "Ge2, Ge3, Ge4, Ge5, Ge11 and Ge14": "3 Si at 2.39 to 2.41 Å and 1 Ge at 2.44 to 2.45 Å", "Ge6": "4 Si (2 at 2.40 and 2 at 2.41 Å) [tetrahedron]", "Ge8, Ge9 and Ge12": "2 Si at 2.40 Å and 2 Ge at 2.44 to 2.45 Å", "Si1, Si2, Si3, Si4, Si5, Si12, Si13, Si14 and Si15": "2 Si at 2.35 to 2.38 Å and 2 Ge at 2.39 to 2.41 Å", "Si6, Si7, Si9 and Si10": "3 Si at 2.36 to 2.38 Å and 1 Ge at 2.41 Å", "Si8 and Si16": "1 Si at 2.36 Å and 3 Ge at 2.38 to 2.41 Å", "Si11 and Si17": "4 Si at 2.36 to 2.38 Å [tetrahedron]", "Si18": "4 Ge (1 at 2.38, 1 at 2.39 and 2 at 2.40 Å) [tetrahedron]"}, "lowest_mixture_of_other_formulas": [{"formula": "Si", "share_of_atoms": 0.562}, {"formula": "Ge", "share_of_atoms": 0.438}], "energy_above_that_mixture_meV_per_atom": 8}, "notes_on_the_results": {"notes": ["No moments survive from a start with parallel spins.", "The band gap is indirect, from Γ to a point near k = (0.17, 0, 0). At their nearest, the two edges' k-points lie 0.19 Å⁻¹ apart. The least direct gap lies at Γ. Here k is in the reciprocal axes of the conventional cell.", "At its size, the gap in r²SCAN is typically 20 to 40% too narrow, by our tests, and can be under half the real one."]}, "run_times": {"relaxation_and_ground_state": ["The learned potential PET-MAD, first guess at the structure, which DFT may not use (32 atoms): 14 s on 4 vCPUs (AMD EPYC).", "r²SCAN single point, 2 runs (32 atoms): 23 s (12 k-points, spin-polarised) and 35 s (60 k-points) on 16 vCPUs (AMD EPYC).", "r²SCAN relaxation (32 atoms, 30 k-points, 5 steps): 35 s on 16 vCPUs (AMD EPYC).", "r²SCAN single point with band energies, 2 runs (32 atoms, 32 k-points): 52 s (bands at 68 k-points) and 66 s (bands at 104 k-points) on 16 vCPUs (AMD EPYC).", "Together these used 57 vCPU-minutes."]}}